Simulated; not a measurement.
{"formula": "PdSe2", "space_group": "R-3m", "property": "optical response and colour of a metal", "method": {"name": "r²SCAN+rVV10", "program": "dft", "known_error": "In our tests on 21 metals, its reflectance near 633 nm missed the measured one by 4 percentage points in the median, but by 19 to 28 in copper, TiN and AuAl₂, and in an earlier test by 38 in VN."}, "notes": ["The spectrum is that of independent particles, without local fields or spin–orbit coupling. The free electrons' damping isn't calculated, but taken as 0.1 eV. The transitions between bands are smeared by 0.1 eV, and their lifetimes, which would smooth peaks and dips, are left out.", "A reflectance is a flat surface's at normal incidence, and the colour is that of its mirror reflection in daylight. They and ε are means over polarisations. The film is free-standing and has that mean ε, and the sunlight is AM1.5G. The sphere is far smaller than the wavelength, and a value for a range is a mean over photon energy. The dip is the lowest clear local minimum from 390 to 750 nm, and its place is only rough.", "Local fields would change ε most for light polarised perpendicular to its layers.", "The lowest plasmon is taken as the first energy at which ε₁ rises through zero with an ε₂ under 2, or under 5 if that zero is sharp. The strongest peak of energy loss can lie far higher."], "values": {"unscreened_plasma_energy_of_free_electrons_eV": 1.87, "polarisation_of_plasmon_and_onset": "none, as they are those of the mean ε", "lowest_plasmon_eV": 4.45, "interband_onset_eV": 0.32, "width_of_clear_window_above_plasmon_eV": 0.0, "reflectance_percent": {"450 nm": 57, "550 nm": 55, "633 nm": 53, "650 nm": 53}, "permittivity_at_633_nm": {"ε1": 6.5, "ε2": 25}, "dip_in_reflectance": {"wavelength_nm": 720, "reflectance_percent": 52}, "interband_ε2": {"0.5 eV": 7.2, "0.75 eV": 8.7, "1 eV": 15, "1.25 eV": 29, "1.5 eV": 28, "2 eV": 26, "3 eV": 11, "5 eV": 4.5}, "colour_CIELAB": {"L*": 79, "a*": 0, "b*": -2, "C*": 2}, "sunlight_absorbed_by_an_opaque_piece_percent": 46, "daylight_through_a_10_nm_film_percent": 18, "width_of_hyperbolic_range_eV": 0.0, "absorption_of_a_small_sphere_in_water_um2_per_um3": {"400 to 700 nm": 14, "700 to 1350 nm": 3.7}, "mean_interband_ε2_from_800_to_2500_nm": 18}, "structure": {"cell": {"a": 3.679, "c": 16.852}, "sites": [["Pd", "3a", 0, 0, 0], ["Se", "6c", 0, 0, 0.2544]], "relaxed_in": "r²SCAN+rVV10", "starting_structure": "a calculated one from the Open Quantum Materials Database"}, "ground_state": {"method": "r²SCAN+rVV10", "program": "dft", "energy_above_hull_meV_per_atom": 38, "magnetic_order": "none"}, "notes_on_the_results": {"notes": ["The free electrons' plasma energy is 1.87 eV (1.8 across c and 1.9 along c). The mean ε₁ first rises through zero at 0.32 eV, but with an ε₂ of 11 that is too damped to count as a plasmon. The lowest zero that is sharp, or has little loss, is the plasmon at 4.45 eV. By axis, the lowest plasmons are: none under 8 eV (a zero at 0.32 eV is too damped) across c and 4.05 eV (a zero at 0.32 eV is too damped) along c.", "Up to 8 eV, the mean ε₂ of the transitions between bands has local peaks of 30 at 1.4 eV, 5.0 at 4.9 eV and 5.3 at 7.0 eV. It first reaches 1 at 0.32 eV. It is over 1 at the plasmon, so no clear window, in which it would stay under 1, opens there.", "At 633 nm, by axis, ε is 5.2 + 30i across c and 9.1 + 17i along c. Depending on the polarisation, it reflects 57% across c and 46% along c, a contrast of 12 points by the unrounded values.", "Between 0.5 and 5 eV, a small sphere of it in water absorbs with its most prominent peak at 3.96 eV, where its cross-section for each volume is 92 μm² per μm³ and ε is −3.8 + 4.2i for the polarisation that absorbs most. The sphere's plasmon needs ε₁ near −3.5 and a small ε₂.", "From 4.06 eV to 5.39 eV, ε₁ is negative for one polarisation and positive for another, and that is the widest of several such stretches. But to count as hyperbolic it has to be larger in size than ε₂ in both, and no such range is 0.05 eV wide. Within that stretch it comes nearest at 4.36 eV, where ε is −2.5 + 3.7i across c and 3.2 + 1.7i along c.", "The remaining notes are on the crystal's structure and ground state.", "The crystal's relaxation began in space group C2/m with 3 atoms in the primitive cell, and ended within 0.03 Å of the higher symmetry of space group R-3m.", "The crystal lies 38 meV per atom above another structure of this formula, one built by analogy with a form of PtSe₂, in space group P-3m1.", "Another structure of this formula, a measured one (COD 1539273) in space group Pbca, lies 29 meV per atom below the crystal."]}, "run_times": {"this_property": ["r²SCAN+rVV10 single point with independent-particle optics (3 atoms, 864 k-points, 51 bands, k·p interpolation between the k-points): 49 s on 4 vCPUs (Intel Xeon)."]}}